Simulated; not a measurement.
{"formula": "Zr5Ru4Ga", "space_group": "P4/mmm", "property": "relaxed structure and formation energy", "method": {"name": "r²SCAN", "program": "dft", "known_error": "On alloys and other crystals with few anions or none in our tests, it missed measured formation enthalpies by 0.05 eV per atom and volumes by 1.5% on average. Its competing phases and elements may have used any of our builds. Put on one zero, their energies agreed within 0.13 meV per atom in nine of ten, but about one magnetic run in fifty ended in another state."}, "notes": ["A learned potential took the relaxation's first steps, and DFT finished it. No distortion of lower symmetry was looked for, except any that an order of spins or orbitals brings, so the crystal may be unstable against one.", "The hull is built from a list of measured and predicted phases of these elements, in the same method. Most of those were relaxed by a learned potential and then loosely by DFT, which in a few left the potential's cell as it was.", "In our tests the cohesive energies of 22 transition metals missed by 0.4 eV per atom on average, and a compound carries its elements' errors in proportion.", "The states at the Fermi level are averaged over about 0.1 eV.", "A label such as Zr1 counts that element's sites, in the structure's order.", "The formation energy is relative to ω-Zr (lower in r²SCAN than its usual form), hcp Ru and α-Ga.", "Our list of phases has no other structure of this formula, so none was compared."], "structure": {"cell": {"a": 3.268, "c": 16.481}, "sites": [["Zr", "1a", 0, 0, 0], ["Zr", "2g", 0, 0, 0.1969], ["Zr", "2g", 0, 0, 0.3924], ["Ru", "2h", 0.5, 0.5, 0.0983], ["Ru", "2h", 0.5, 0.5, 0.2955], ["Ga", "1d", 0.5, 0.5, 0.5]], "relaxed_in": "r²SCAN", "before_relaxation": {"source": "a calculated one from the Alexandria database", "space_group": "P4/mmm", "cell": {"a": 3.28, "c": 16.656}, "sites": [["Zr", "1a", 0, 0, 0], ["Zr", "2g", 0, 0, 0.197], ["Zr", "2g", 0, 0, 0.3922], ["Ru", "2h", 0.5, 0.5, 0.0982], ["Ru", "2h", 0.5, 0.5, 0.2953], ["Ga", "1d", 0.5, 0.5, 0.5]]}}, "values": {"formation_energy_eV_per_atom": -0.655, "energy_above_hull_meV_per_atom": 65, "cohesive_energy_eV_per_atom": 6.3, "band_gap_eV": 0.0, "states_at_fermi_level_per_eV_per_atom": 0.47, "unenhanced_sommerfeld_coefficient_mJ_per_K2_per_mol_of_atoms": 1.11, "density_g_per_cm3": 8.77, "volume_Å3_per_atom": 17.6, "magnetic_order": "none", "dimensions_of_bonding": 3, "is_polar": false, "nearest_neighbours_Å": {"Zr–Ru": 2.81, "Zr–Ga": 2.91}, "neighbours": {"Zr1": "8 Ru at 2.82 Å and 6 Zr (2 at 3.25 and 4 at 3.27 Å)", "Zr2": "8 Ru (4 at 2.82 and 4 at 2.83 Å) and 6 Zr (1 at 3.22, 1 at 3.25 and 4 at 3.27 Å)", "Zr3": "4 Ru at 2.81 Å, 4 Ga at 2.91 Å and 6 Zr (1 at 3.22, 4 at 3.27 and 1 at 3.55 Å)", "Ru1": "8 Zr (4 at 2.82 and 4 at 2.83 Å) and 6 Ru (1 at 3.24, 1 at 3.25 and 4 at 3.27 Å)", "Ru2": "8 Zr (4 at 2.81 and 4 at 2.82 Å), 5 Ru (1 at 3.25 and 4 at 3.27 Å) and 1 Ga at 3.37 Å", "Ga": "8 Zr at 2.91 Å, 4 Ga at 3.27 Å and 2 Ru at 3.37 Å"}, "lowest_mixture_of_other_formulas": [{"formula": "ZrRu", "space_group": "Pm-3m", "share_of_atoms": 0.8, "formation_energy_eV_per_atom": -0.72, "structure_is_from": "the Materials Project"}, {"formula": "ZrGa", "space_group": "I4_1/amd", "share_of_atoms": 0.2, "formation_energy_eV_per_atom": -0.724, "structure_is_from": "the Materials Project"}], "energy_above_that_mixture_meV_per_atom": 65}, "notes_on_the_results": {"notes": ["No lower state came from starting with parallel or opposed spins."]}, "run_times": {"relaxation_and_ground_state": ["The learned potential PET-MAD, first guess at the structure, which DFT may not use (10 atoms): 15 s on 4 vCPUs (Intel Xeon).", "r²SCAN single point, 7 runs (10 atoms): from 10 s (256 k-points, light settings) to 28 s (256 k-points, spin-polarised, light settings) on 4 vCPUs, summing to 2.4 min.", "r²SCAN single point, 5 runs (20 atoms, 128 k-points, spin-polarised, light settings): 7 to 18 s each on 16 vCPUs (AMD EPYC), summing to 59 s.", "r²SCAN relaxation (10 atoms, 256 k-points, 6 steps): 11 s on 16 vCPUs (AMD EPYC).", "r²SCAN single point with band energies (10 atoms, 288 k-points, bands at 141 k-points): 9 s on 16 vCPUs (AMD EPYC).", "Together these used 32 vCPU-minutes."]}}